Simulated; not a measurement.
{"formula": "C46H26Cl6", "space_group": "P-1", "property": "refractive index and optical absorption", "method": {"name": "r²SCAN+rVV10 by independent particles, moved to HSE06's gap, without excitons, local fields, phonons or spin–orbit coupling", "program": "dft", "known_error": "In our tests on three crystals of molecules or rare-gas atoms the refractive index was 6 to 9% too high, partly because their relaxed cells are denser than the measured ones."}, "notes": ["Local fields, which are strong in a molecule or a molecular ion, would lower the index most along its bonds, and can halve the birefringence.", "The onsets rest on HSE06's gap, which is too narrow in such crystals, and leave out excitons, which lower a real edge and so take back much of that error, or reverse it. In our two tests, that gap lay 0.3 and 0.4 eV above the measured edge of absorption.", "Coordinates of k are in the reciprocal axes of the conventional cell."], "caution": "Some of these results are doubtful; see the notes after them.", "values": {"refractive_index_at_long_wavelengths": 3.22, "electronic_permittivity": 13.1, "refractive_index_at_589_nm": 2.1, "refractive_index_at_589_nm_by_polarisation": {"at 16° from c": 1.43, "at 21° from b": 2.49, "at 39° from a": 2.38}, "birefringence_at_long_wavelengths": 3.537, "birefringence_at_589_nm": 1.062, "abbe_number": null, "onset_of_direct_absorption_at_1_per_μm_eV": 0.44, "onset_above_band_gap_eV": 0.01, "onset_of_direct_absorption_at_10_per_μm_eV": 0.44, "direct_absorption_at_589_nm_per_μm": 7.8, "efficiency_of_an_ideal_solar_cell_0.5_μm_thick_by_direct_absorption_percent": 10.4}, "structure": {"cell": {"a": 8.93, "b": 9.79, "c": 11.288, "alpha": 107.76, "beta": 111.5, "gamma": 91.93}, "sites": [["C", "2i", 0.0381, 0.1464, 0.4092], ["C", "2i", 0.0513, 0.0002, 0.3774], ["C", "2i", 0.0697, 0.6438, 0.5806], ["C", "2i", 0.0737, 0.2517, 0.7416], ["C", "2i", 0.0758, 0.7085, 0.32], ["C", "2i", 0.09, 0.1038, 0.7149], ["C", "2i", 0.0994, 0.3939, 0.5098], ["C", "2i", 0.1086, 0.8016, 0.6438], ["C", "2i", 0.1676, 0.2598, 0.5033], ["C", "2i", 0.1696, 0.5379, 0.5909], ["C", "2i", 0.1867, 0.8458, 0.1025], ["C", "2i", 0.2037, 0.9613, 0.4434], ["C", "2i", 0.2124, 0.8119, 0.4128], ["C", "2i", 0.2376, 0.0511, 0.7696], ["C", "2i", 0.2473, 0.9037, 0.7367], ["C", "2i", 0.3189, 0.2217, 0.5665], ["C", "2i", 0.3344, 0.0755, 0.5385], ["C", "2i", 0.3429, 0.5751, 0.6867], ["C", "2i", 0.3305, 0.3653, 0.1317], ["C", "2i", 0.3832, 0.5871, 0.8215], ["C", "2i", 0.3697, 0.375, 0.2655], ["C", "2i", 0.4677, 0.5959, 0.6444], ["C", "2i", 0.4545, 0.3837, 0.0885], ["H", "2i", 0.0852, 0.5939, 0.2976], ["H", "2i", 0.1058, 0.8463, 0.1546], ["H", "2i", 0.1788, 0.335, 0.8104], ["H", "2i", 0.204, 0.3425, 0.0614], ["H", "2i", 0.2739, 0.3585, 0.2999], ["H", "2i", 0.2865, 0.5747, 0.8557], ["H", "2i", 0.3269, 0.778, 0.461], ["H", "2i", 0.3465, 0.1292, 0.8406], ["H", "2i", 0.3628, 0.8704, 0.7825], ["H", "2i", 0.4229, 0.3036, 0.6402], ["H", "2i", 0.4508, 0.0469, 0.5907], ["H", "2i", 0.4367, 0.5885, 0.5401], ["H", "2i", 0.4257, 0.3754, -0.0157], ["Cl", "2i", 0.0665, 0.8099, 0.9288], ["Cl", "2i", 0.3045, 0.7059, 0.1239], ["Cl", "2i", 0.311, 0.0184, 0.1751]], "relaxed_in": "r²SCAN+rVV10", "starting_structure": "a measured one from the Crystallography Open Database"}, "ground_state": {"method": "r²SCAN+rVV10", "program": "dft", "energy_above_hull_meV_per_atom": 183, "magnetic_order": "none"}, "notes_on_the_results": {"notes": ["Every transition is moved up by 0.18 eV, which makes the least direct gap 0.44 eV, as in HSE06. That is also its band gap, to within 0.02 eV.", "The transition across r²SCAN+rVV10's least direct gap, at the zone-boundary point k = (0.5, 0.5, −0.5), is allowed: its Kane energy 2|p|²/m is 1.26 eV, as a mean over polarisations.", "Some polarisation reaches 1 per μm at 0.44 eV, and each has done so by 2.28 eV. But they don't all reach it at once until 2.97 eV.", "Up to 7 eV, the mean ε₂, smoothed by 0.1 eV, has peaks of 23 at 0.5 eV, 1.3 at 1.8 eV, 3.3 at 3.0 eV and 5.3 at 5.4 eV.", "Light of 589 nm lies above the direct gap, so the index there is the real part of a complex one, which we haven't tested and which can change fast with the wavelength. The mean index rises by 0.3222 from 656 to 486 nm, for an Abbe number of 3.4, which doesn't count, since the crystal absorbs at or near those wavelengths.", "The mean indices, the absorption, its onsets and the efficiency are from n and k averaged over the three principal polarisations, whose permittivities are the eigenvalues of the complex tensor. The electronic permittivity is the mean of those eigenvalues in the static limit, and so needn't be the mean index squared. At 589 nm the three polarisations have indices of 1.44, 2.38 and 2.49, and coefficients 4πk/λ of 0.05, 0.06 and 23 per μm. The onsets that are given for single polarisations are for linear ones, which needn't be these. Where the polarisations differ much, a real film or powder can be far from their mean, depending on its grains' size and orientation.", "Sunlight (AM1.5G) offers 66.8 mA/cm² above the band gap of 0.43 eV, of which a film 500 nm thick on a mirror, with no reflection at its front, absorbs 62.2. With only the radiative loss of a perfect absorber with that gap, a film's efficiency would be 10.4%.", "Part of the solar current comes from photon energies at which a polarisation has a negative ε₁, and a flat face would reflect over 90% of its light. Leaving those k out would lower the efficiency from 10.4 to 8.0%.", "The remaining notes are on the crystal's structure and ground state.", "In r²SCAN+rVV10, a gap as narrow as this crystal's is often half the real one, or less."]}, "run_times": {"this_property": ["HSE06 single point with band energies, 2 runs (78 atoms, 8 k-points): 58 s (bands at 6 k-points) and 73 s (bands at 7 k-points) on 32 vCPUs (Intel Xeon).", "r²SCAN+rVV10 single point with independent-particle optics (78 atoms, 48 k-points, 326 bands, k·p interpolation between the k-points): 3.6 min on 16 vCPUs (Intel Xeon).", "r²SCAN+rVV10 single point with independent-particle optics (78 atoms, 48 k-points, 1 k-point for the optics, 87 empty bands): 1.8 min on 16 vCPUs (Intel Xeon).", "Together these used 2.6 vCPU-hours."]}}